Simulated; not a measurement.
{"formula": "NaOsO3", "space_group": "Pnma", "property": "the elastic constants, and the bulk, shear and Young's moduli", "method": {"name": "small strains, starting from the crystal as relaxed in PBE+D3", "program": "our DFT code", "run_in": "PBE+D3", "as_run": ["Our DFT code strained the relaxed crystal, in PBE+D3."], "in_general": "The cell is strained slightly along each independent direction, its atoms are relaxed, and the elastic constants are read from the stresses, in the ground state's own method and magnetic order. The moduli are Hill's means for a dense polycrystal at 0 K. They say how a perfect crystal gives at first, and nothing of when it yields or breaks. Our DFT code, VASP or ABINIT gives the forces and stresses, and our own scripts fit the constants to them. Outside our DFT code they also relax the atoms, and they correct VASP's stress for its cutoff."}, "notes": ["Our DFT code strained the relaxed crystal, in PBE+D3."], "structure": {"cell": {"a": 5.388, "b": 7.577, "c": 5.328}, "sites": [["Na", "4c", 0.0375, 0.25, 0.4906], ["Os", "4a", 0, 0, 0], ["O", "4c", 0.4893, 0.25, 0.5838], ["O", "8d", 0.209, 0.5421, 0.7076]], "relaxed_in": "PBE+D3", "starting_structure": "a calculated one from the Materials Project"}, "values": {"bulk_modulus_in_GPa": 158, "shear_modulus_in_GPa": 92, "Young's_modulus_in_GPa": 232}, "notes_on_the_results": {"notes": ["Elastic constants in GPa (atoms relaxed under strains of about 1%, x along a and y in the plane of a and b): C₁₁ = 279, C₁₂ = 70.2, C₁₃ = 143, C₂₂ = 358, C₂₃ = 53.9, C₃₃ = 256, C₄₄ = 67.2, C₅₅ = 146, C₆₆ = 72.6.", "A polycrystal, by Hill's mean: bulk modulus 158 GPa, shear modulus 92.3 GPa, Young's modulus 232 GPa, Poisson's ratio 0.26."]}, "run_times": {"this_calculation": ["Our DFT code, PBE+D3 relaxation in a fixed cell for the elastic constants, 7 runs (20 atoms, 1,404 k-points, spin-polarised): from 90 s (2 steps) to 16 min (6 steps) on 16 vCPUs, summing to 49 min.", "Our DFT code, PBE+D3 single point for the elastic constants (20 atoms, 1,404 k-points, spin-polarised): 64 s on 16 vCPUs (AMD EPYC).", "Together these used 13 vCPU-hours."]}}